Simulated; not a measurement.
{"formula": "Ti4Nb4Al", "space_group": "Fmmm", "property": "orbital make-up of the electronic states", "method": {"name": "r²SCAN, with Löwdin's projections of the states", "program": "our DFT code", "known_error": "In our tests on 61 crystals, our DFT code and VASP agreed within 0.05 eV on a centre and 1 point on a share nine times in ten, but another choice of orbitals often changes a share by 10 to 60% of itself, and typically moves a centre by 0.1 eV, or by 0.3 for an early metal's d and 0.7 for a metal's p."}, "notes": ["Our DFT code projects the states on free atoms' orbitals, made orthogonal by Löwdin's method, and our own script averages over energy, so counts and shares are approximate.", "A shell's centre is the mean energy of the middle 80% of its filled states, over all its element's atoms, and its marks are the means around their 10% and 90% points. Its count includes its share of the bonds, so a formally empty shell has one too.", "Energies are from the Fermi level, and states are counted down to −17 eV. A shell may have gaps between its marks, so its centre is a mean and needn't be a level. Weight in a distant band can pull a mark far out, and the centre too.", "Densities of states are of both spins, and are converged to about 5%, except beside narrow peaks and in dips. Those at the Fermi level are averaged over about 0.1 eV, so beside a steep edge they take in its tail.", "The rest of the states lies in shells that aren't named, such as most elements' outer s, or in no orbital, as between the atoms. Most metals' empty p shells aren't projected on, so their neighbours' counts and shares take in part of that weight.", "The remaining notes are on the crystal's structure and ground state.", "r²SCAN can give a metal moments that are too large, or that the real one lacks, and can choose the wrong order."], "structure": {"cell": {"a": 4.585, "b": 9.699, "c": 14.239}, "sites": [["Ti", "8h", 0, 0.3293, 0], ["Ti", "8i", 0, 0, 0.3302], ["Nb", "16m", 0, 0.1686, 0.1652], ["Al", "4a", 0, 0, 0]], "relaxed_in": "r²SCAN", "starting_structure": "a calculated one from the Alexandria database"}, "values": {"filled_shells": {"Ti 3d": {"electrons_per_atom": 2.8, "centre_eV": -1.29, "lower_mark_eV": -3.0, "upper_mark_eV": -0.3}, "Nb 4d": {"electrons_per_atom": 4.4, "centre_eV": -1.67, "lower_mark_eV": -3.2, "upper_mark_eV": -0.4}, "Al 3p": {"electrons_per_atom": 2.6, "centre_eV": -2.44, "lower_mark_eV": -4.2, "upper_mark_eV": -0.7}}, "states_at_the_fermi_level_per_eV_per_atom": 1.0, "mean_states_per_eV_per_atom_in_ranges_from_the_fermi_level": {"−1.5 to 0 eV": 1.29, "−0.3 to 0 eV": 1.12, "0 to 0.3 eV": 1.01, "0 to 1.5 eV": 0.93}, "shares_at_the_fermi_level_percent": {"Ti 3d": 44, "Nb 4d": 39, "Al 3p": 4, "the rest": 13}, "states_at_the_fermi_level_per_eV_per_atom_of_its_element": {"Ti 3d": 0.99, "Nb 4d": 0.88, "Al 3p": 0.32}}, "ground_state": {"method": "r²SCAN", "program": "our DFT code", "energy_above_hull_meV_per_atom": 84, "magnetic_order": "antiferromagnetic"}, "notes_on_the_results": {"notes": ["Within 1.5 eV of the Fermi level the density of states, per eV and atom and averaged over about 0.1 eV, is highest (1.66) at −0.90 eV. Within 1.5 eV of the Fermi level it is lowest (0.44) at +1.45 eV."]}, "run_times": {"this_property": ["Our DFT code, r²SCAN single point with density of states (18 atoms, 243 k-points, 1,280-point k-mesh for the density of states, spin-polarised): 69 s on 16 vCPUs (AMD EPYC)."]}}